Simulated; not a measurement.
{"formula": "Mg2(BO3)F", "space_group": "Pnma", "property": "infrared spectrum", "method": {"name": "r²SCAN, from the harmonic vibrations at Γ and the Born charges", "program": "dft", "known_error": "In our tests of r²SCAN on 200 measured infrared and Raman lines of 41 crystals, half of the frequencies were within 1.6% and nine in ten within 7%, soft ones worst, but no intensity was compared with a measurement."}, "notes": ["By symmetry, the optical modes are 14Ag + 7B1g + 14B2g + 7B3g, seen in Raman spectra alone; 13B1u + 6B2u + 13B3u, seen in infrared spectra alone; and 7Au, seen in neither.", "The lines are at their harmonic, transverse frequencies. Stability away from Γ wasn't calculated. Intensities are areas, averaged over directions and for a mole of the formula as it's written. A relative one has the largest as 100, and is null where symmetry forbids the line. Brackets give the direction of the field that is absorbed. Only the main shares of the kinetic energy are given. A line with no motion named may still stretch bonds.", "The remaining notes are on the crystal's structure and ground state.", "The gap in r²SCAN is typically 20 to 30% too narrow, by our tests."], "values": {"infrared_active_lines": 32, "strongest_line_cm-1": 1226, "its_intensity_km_per_mol": 1040, "total_intensity_km_per_mol": 4220, "highest_polar_longitudinal_frequency_cm-1": 1466, "lines": [{"frequency_cm-1": 100, "symmetry": "Au", "relative_intensity": null, "raman_active": false, "kinetic_energy": "O 55%, Mg 43%"}, {"frequency_cm-1": 111, "symmetry": "B1g", "relative_intensity": null, "raman_active": true, "kinetic_energy": "O 49%, Mg 45%"}, {"frequency_cm-1": 119, "symmetry": "B3g", "relative_intensity": null, "raman_active": true, "kinetic_energy": "O 60%, Mg 38%"}, {"frequency_cm-1": 136, "symmetry": "Au", "relative_intensity": null, "raman_active": false, "kinetic_energy": "Mg 41%, F 34%, O 25%"}, {"frequency_cm-1": 136, "symmetry": "Ag", "relative_intensity": null, "raman_active": true, "kinetic_energy": "Mg 47%, O 45%"}, {"frequency_cm-1": 151, "symmetry": "B2g", "relative_intensity": null, "raman_active": true, "kinetic_energy": "O 45%, Mg 44%"}, {"frequency_cm-1": 161, "symmetry": "Ag", "relative_intensity": null, "raman_active": true, "kinetic_energy": "Mg 48%, O 37%"}, {"frequency_cm-1": 165, "symmetry": "B1u (∥ c)", "relative_intensity": 2, "raman_active": false, "kinetic_energy": "O 43%, Mg 36%, F 19%"}, {"frequency_cm-1": 171, "symmetry": "B3u (∥ a)", "relative_intensity": 0, "raman_active": false, "kinetic_energy": "O 69%, F 17%"}, {"frequency_cm-1": 186, "symmetry": "B3g", "relative_intensity": null, "raman_active": true, "kinetic_energy": "Mg 46%, O 39%"}, {"frequency_cm-1": 189, "symmetry": "B2u (∥ b)", "relative_intensity": 0, "raman_active": false, "kinetic_energy": "Mg 51%, O 42%"}, {"frequency_cm-1": 202, "symmetry": "B1g", "relative_intensity": null, "raman_active": true, "kinetic_energy": "Mg 51%, O 43%"}, {"frequency_cm-1": 203, "symmetry": "B3u (∥ a)", "relative_intensity": 0, "raman_active": false, "kinetic_energy": "Mg 68%, F 30%"}, {"frequency_cm-1": 208, "symmetry": "B1u (∥ c)", "relative_intensity": 8, "raman_active": false, "kinetic_energy": "O 59%, Mg 22%"}, {"frequency_cm-1": 208, "symmetry": "Ag", "relative_intensity": null, "raman_active": true, "kinetic_energy": "O 44%, Mg 38%"}, {"frequency_cm-1": 234, "symmetry": "B2u (∥ b)", "relative_intensity": 2, "raman_active": false, "kinetic_energy": "O 64%, F 28%"}, {"frequency_cm-1": 242, "symmetry": "Au", "relative_intensity": null, "raman_active": false, "kinetic_energy": "O 79%", "motion": "shifts BO₃ groups"}, {"frequency_cm-1": 245, "symmetry": "B1g", "relative_intensity": null, "raman_active": true, "kinetic_energy": "O 86%", "motion": "turns BO₃ groups"}, {"frequency_cm-1": 255, "symmetry": "B3g", "relative_intensity": null, "raman_active": true, "kinetic_energy": "O 64%, Mg 25%", "motion": "stretches Mg–O"}, {"frequency_cm-1": 259, "symmetry": "B1u (∥ c)", "relative_intensity": 15, "raman_active": false, "kinetic_energy": "Mg 49%, F 48%", "motion": "stretches Mg–F"}, {"frequency_cm-1": 261, "symmetry": "B3u (∥ a)", "relative_intensity": 0, "raman_active": false, "kinetic_energy": "Mg 61%, F 24%", "motion": "stretches Mg–F"}, {"frequency_cm-1": 268, "symmetry": "Ag", "relative_intensity": null, "raman_active": true, "kinetic_energy": "F 37%, O 37%, Mg 24%"}, {"frequency_cm-1": 274, "symmetry": "B2g", "relative_intensity": null, "raman_active": true, "kinetic_energy": "Mg 42%, O 32%, F 19%"}, {"frequency_cm-1": 275, "symmetry": "B2u (∥ b)", "relative_intensity": 8, "raman_active": false, "kinetic_energy": "F 44%, O 42%", "motion": "stretches Mg–F"}, {"frequency_cm-1": 276, "symmetry": "Au", "relative_intensity": null, "raman_active": false, "kinetic_energy": "F 59%, O 27%", "motion": "stretches Mg–F"}, {"frequency_cm-1": 301, "symmetry": "B2g", "relative_intensity": null, "raman_active": true, "kinetic_energy": "F 55%, Mg 32%", "motion": "stretches Mg–F"}, {"frequency_cm-1": 304, "symmetry": "B1g", "relative_intensity": null, "raman_active": true, "kinetic_energy": "F 83%"}, {"frequency_cm-1": 306, "symmetry": "B3u (∥ a)", "relative_intensity": 1, "raman_active": false, "kinetic_energy": "F 41%, Mg 34%, O 21%"}, {"frequency_cm-1": 306, "symmetry": "Ag", "relative_intensity": null, "raman_active": true, "kinetic_energy": "F 49%, Mg 38%", "motion": "stretches Mg–F"}, {"frequency_cm-1": 308, "symmetry": "B3g", "relative_intensity": null, "raman_active": true, "kinetic_energy": "F 77%, O 20%"}, {"frequency_cm-1": 309, "symmetry": "B1u (∥ c)", "relative_intensity": 4, "raman_active": false, "kinetic_energy": "Mg 48%, F 29%, O 20%"}, {"frequency_cm-1": 312, "symmetry": "B2g", "relative_intensity": null, "raman_active": true, "kinetic_energy": "Mg 60%, O 34%"}, {"frequency_cm-1": 333, "symmetry": "B2g", "relative_intensity": null, "raman_active": true, "kinetic_energy": "Mg 47%, O 32%, F 16%"}, {"frequency_cm-1": 346, "symmetry": "Ag", "relative_intensity": null, "raman_active": true, "kinetic_energy": "Mg 47%, O 37%", "motion": "stretches Mg–O"}, {"frequency_cm-1": 357, "symmetry": "B2g", "relative_intensity": null, "raman_active": true, "kinetic_energy": "O 47%, Mg 25%, F 22%"}, {"frequency_cm-1": 357, "symmetry": "B1u (∥ c)", "relative_intensity": 1, "raman_active": false, "kinetic_energy": "Mg 49%, F 29%, O 18%"}, {"frequency_cm-1": 358, "symmetry": "B3u (∥ a)", "relative_intensity": 24, "raman_active": false, "kinetic_energy": "O 38%, F 33%, Mg 22%", "motion": "stretches Mg–F"}, {"frequency_cm-1": 369, "symmetry": "B1u (∥ c)", "relative_intensity": 0, "raman_active": false, "kinetic_energy": "O 48%, Mg 30%, F 15%"}, {"frequency_cm-1": 382, "symmetry": "B2u (∥ b)", "relative_intensity": 28, "raman_active": false, "kinetic_energy": "Mg 45%, O 44%", "motion": "stretches Mg–O"}, {"frequency_cm-1": 382, "symmetry": "Au", "relative_intensity": null, "raman_active": false, "kinetic_energy": "Mg 48%, O 42%", "motion": "stretches Mg–O"}, {"frequency_cm-1": 389, "symmetry": "B1g", "relative_intensity": null, "raman_active": true, "kinetic_energy": "Mg 45%, O 38%", "motion": "stretches Mg–O and Mg–F"}, {"frequency_cm-1": 389, "symmetry": "B3g", "relative_intensity": null, "raman_active": true, "kinetic_energy": "O 43%, Mg 42%", "motion": "stretches Mg–O"}, {"frequency_cm-1": 398, "symmetry": "B1u (∥ c)", "relative_intensity": 33, "raman_active": false, "kinetic_energy": "Mg 49%, O 38%", "motion": "stretches Mg–O"}, {"frequency_cm-1": 406, "symmetry": "B2g", "relative_intensity": null, "raman_active": true, "kinetic_energy": "Mg 47%, O 36%", "motion": "stretches Mg–O"}, {"frequency_cm-1": 406, "symmetry": "B3u (∥ a)", "relative_intensity": 14, "raman_active": false, "kinetic_energy": "O 45%, Mg 42%", "motion": "stretches Mg–O and Mg–F"}, {"frequency_cm-1": 413, "symmetry": "Ag", "relative_intensity": null, "raman_active": true, "kinetic_energy": "F 37%, Mg 34%, O 25%", "motion": "stretches Mg–F and Mg–O"}, {"frequency_cm-1": 418, "symmetry": "Ag", "relative_intensity": null, "raman_active": true, "kinetic_energy": "F 42%, Mg 32%, O 26%", "motion": "stretches Mg–O"}, {"frequency_cm-1": 419, "symmetry": "B3u (∥ a)", "relative_intensity": 23, "raman_active": false, "kinetic_energy": "Mg 46%, O 39%", "motion": "stretches Mg–O"}, {"frequency_cm-1": 423, "symmetry": "B2u (∥ b)", "relative_intensity": 10, "raman_active": false, "kinetic_energy": "Mg 47%, O 46%", "motion": "stretches Mg–O"}, {"frequency_cm-1": 424, "symmetry": "Au", "relative_intensity": null, "raman_active": false, "kinetic_energy": "Mg 49%, O 48%", "motion": "stretches Mg–O"}, {"frequency_cm-1": 424, "symmetry": "B2g", "relative_intensity": null, "raman_active": true, "kinetic_energy": "F 67%, Mg 27%", "motion": "stretches Mg–F"}, {"frequency_cm-1": 427, "symmetry": "B1g", "relative_intensity": null, "raman_active": true, "kinetic_energy": "O 47%, Mg 47%", "motion": "stretches Mg–O"}, {"frequency_cm-1": 428, "symmetry": "B3g", "relative_intensity": null, "raman_active": true, "kinetic_energy": "O 50%, Mg 46%", "motion": "stretches Mg–O"}, {"frequency_cm-1": 454, "symmetry": "B3u (∥ a)", "relative_intensity": 0, "raman_active": false, "kinetic_energy": "Mg 66%, F 19%"}, {"frequency_cm-1": 468, "symmetry": "Ag", "relative_intensity": null, "raman_active": true, "kinetic_energy": "Mg 77%, O 16%"}, {"frequency_cm-1": 495, "symmetry": "B2g", "relative_intensity": null, "raman_active": true, "kinetic_energy": "Mg 59%, O 31%", "motion": "stretches Mg–O"}, {"frequency_cm-1": 497, "symmetry": "B1u (∥ c)", "relative_intensity": 2, "raman_active": false, "kinetic_energy": "Mg 66%, F 19%", "motion": "stretches Mg–F and Mg–O"}, {"frequency_cm-1": 617, "symmetry": "B3u (∥ a)", "relative_intensity": 0, "raman_active": false, "kinetic_energy": "O 86%", "motion": "bends BO₃ groups"}, {"frequency_cm-1": 630, "symmetry": "B2g", "relative_intensity": null, "raman_active": true, "kinetic_energy": "O 88%", "motion": "bends BO₃ groups"}, {"frequency_cm-1": 633, "symmetry": "B1u (∥ c)", "relative_intensity": 0, "raman_active": false, "kinetic_energy": "O 85%", "motion": "bends BO₃ groups"}, {"frequency_cm-1": 648, "symmetry": "Ag", "relative_intensity": null, "raman_active": true, "kinetic_energy": "O 85%", "motion": "bends BO₃ groups"}, {"frequency_cm-1": 657, "symmetry": "Ag", "relative_intensity": null, "raman_active": true, "kinetic_energy": "O 87%", "motion": "bends BO₃ groups"}, {"frequency_cm-1": 661, "symmetry": "B3u (∥ a)", "relative_intensity": 0, "raman_active": false, "kinetic_energy": "O 82%", "motion": "bends BO₃ groups"}, {"frequency_cm-1": 663, "symmetry": "B1u (∥ c)", "relative_intensity": 0, "raman_active": false, "kinetic_energy": "O 84%", "motion": "bends BO₃ groups"}, {"frequency_cm-1": 666, "symmetry": "B2g", "relative_intensity": null, "raman_active": true, "kinetic_energy": "O 85%", "motion": "bends BO₃ groups"}, {"frequency_cm-1": 733, "symmetry": "Au", "relative_intensity": null, "raman_active": false, "kinetic_energy": "B 76%, O 24%", "motion": "bends BO₃ groups"}, {"frequency_cm-1": 734, "symmetry": "B3g", "relative_intensity": null, "raman_active": true, "kinetic_energy": "B 76%, O 24%", "motion": "bends BO₃ groups"}, {"frequency_cm-1": 734, "symmetry": "B1g", "relative_intensity": null, "raman_active": true, "kinetic_energy": "B 75%, O 24%", "motion": "bends BO₃ groups"}, {"frequency_cm-1": 734, "symmetry": "B2u (∥ b)", "relative_intensity": 25, "raman_active": false, "kinetic_energy": "B 76%, O 24%", "motion": "bends BO₃ groups"}, {"frequency_cm-1": 971, "symmetry": "B3u (∥ a)", "relative_intensity": 2, "raman_active": false, "kinetic_energy": "O 96%", "motion": "stretches B–O symmetrically"}, {"frequency_cm-1": 973, "symmetry": "B1u (∥ c)", "relative_intensity": 0, "raman_active": false, "kinetic_energy": "O 98%", "motion": "stretches B–O symmetrically"}, {"frequency_cm-1": 974, "symmetry": "B2g", "relative_intensity": null, "raman_active": true, "kinetic_energy": "O 96%", "motion": "stretches B–O symmetrically"}, {"frequency_cm-1": 981, "symmetry": "Ag", "relative_intensity": null, "raman_active": true, "kinetic_energy": "O 99%", "motion": "stretches B–O symmetrically"}, {"frequency_cm-1": 1222, "symmetry": "Ag", "relative_intensity": null, "raman_active": true, "kinetic_energy": "B 76%, O 23%", "motion": "stretches B–O antisymmetrically"}, {"frequency_cm-1": 1226, "symmetry": "B1u (∥ c)", "relative_intensity": 100, "raman_active": false, "kinetic_energy": "B 77%, O 23%", "motion": "stretches B–O antisymmetrically"}, {"frequency_cm-1": 1295, "symmetry": "B3u (∥ a)", "relative_intensity": 63, "raman_active": false, "kinetic_energy": "B 73%, O 27%", "motion": "stretches B–O antisymmetrically"}, {"frequency_cm-1": 1336, "symmetry": "B2g", "relative_intensity": null, "raman_active": true, "kinetic_energy": "B 71%, O 28%", "motion": "stretches B–O antisymmetrically"}, {"frequency_cm-1": 1370, "symmetry": "Ag", "relative_intensity": null, "raman_active": true, "kinetic_energy": "B 73%, O 26%", "motion": "stretches B–O antisymmetrically"}, {"frequency_cm-1": 1390, "symmetry": "B3u (∥ a)", "relative_intensity": 36, "raman_active": false, "kinetic_energy": "B 70%, O 29%", "motion": "stretches B–O antisymmetrically"}, {"frequency_cm-1": 1416, "symmetry": "B2g", "relative_intensity": null, "raman_active": true, "kinetic_energy": "B 70%, O 30%", "motion": "stretches B–O antisymmetrically"}, {"frequency_cm-1": 1433, "symmetry": "B1u (∥ c)", "relative_intensity": 0, "raman_active": false, "kinetic_energy": "B 69%, O 30%", "motion": "stretches B–O antisymmetrically"}]}, "structure": {"cell": {"a": 9.328, "b": 3.091, "c": 9.41}, "sites": [["Mg", "4c", 0.1017, 0.25, 0.1813], ["Mg", "4c", 0.1345, 0.25, 0.57], ["B", "4c", 0.173, 0.25, 0.87], ["O", "4c", 0.0285, 0.25, 0.8571], ["O", "4c", 0.2387, 0.25, 0.0025], ["O", "4c", 0.2569, 0.25, 0.7483], ["F", "4c", 0.0081, 0.25, 0.39]], "relaxed_in": "r²SCAN", "starting_structure": "a measured one from the Crystallography Open Database"}, "ground_state": {"method": "r²SCAN", "program": "dft", "energy_above_hull_meV_per_atom": 4, "magnetic_order": "none"}, "notes_on_the_results": {"notes": ["The Born charges, as means over directions and each element's atoms, are 2.10 for Mg, 1.99 for B, −1.68 for O and −1.14 for F."]}, "run_times": {"this_property": ["r²SCAN DFPT Γ-point phonons, permittivity and Born charges with their ground state (28 atoms, 32 k-points, 32-point k-mesh for the density and further k-points of its own for the field's response): 67 s on 16 vCPUs (AMD EPYC)."]}}